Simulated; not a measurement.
{"formula": "CaPa2S6", "space_group": "P-31m", "property": "band gap", "method": {"name": "HSE06, without phonons or spin–orbit coupling, but for the values that name the coupling", "program": "dft", "known_error": "In our three tests on gaps that end in an empty f level, HSE06 without spin–orbit coupling lay 0 to 1.1 eV above the measured optical gap."}, "notes": ["HSE06's band edges were sought on its k-mesh, at points where the ground state's bands lie at or near their edges, and where its own levels pointed to a narrower gap. So a place that symmetry doesn't fix is usually taken from those bands, and is only rough.", "The change that spin–orbit coupling makes to the gap is from HSE06 made self-consistent with it.", "Coordinates of k are in the reciprocal axes of the conventional cell.", "The remaining notes are on the crystal's structure and ground state.", "Few compounds of Pa have been made, so a missing competing phase is likelier than usual."], "structure": {"cell": {"a": 6.893, "c": 5.887}, "sites": [["Ca", "1a", 0, 0, 0], ["Pa", "2d", "1/3", "2/3", 0.5], ["S", "6k", 0.3569, 0, 0.2583]], "relaxed_in": "r²SCAN+rVV10", "starting_structure": "a calculated one from the Alexandria database"}, "values": {"band_gap_eV": 2.76, "gap_type": "indirect", "valence_top_at": "A", "conduction_bottom_at": "Γ", "least_direct_gap_eV": 2.87, "least_direct_gap_at": "near k = (0.27, 0.15, 0.3)", "band_gap_with_spin_orbit_eV": 2.65, "gap_type_with_spin_orbit": "indirect, but nearly direct", "least_direct_gap_with_spin_orbit_eV": 2.68}, "ground_state": {"method": "r²SCAN+rVV10", "program": "dft", "energy_above_hull_meV_per_atom": 58, "band_gap_eV": 2.0, "band_gap_with_spin_orbit_eV": 1.82, "magnetic_order": "none"}, "run_times": {"this_property": ["HSE06 single point with band energies, 2 runs (9 atoms): 23 s (4×4×4 k-mesh, bands at 1 k-point) and 24 s (3×3×3 k-mesh, bands at 3 k-points) on 16 vCPUs (AMD EPYC).", "HSE06+SOC single point with band energies (9 atoms, 3×3×3 k-mesh, bands at 3 k-points): 97 s on 16 vCPUs (AMD EPYC).", "Together these used 38 vCPU-minutes."]}}